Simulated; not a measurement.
{"formula": "CaRe3(OH)3S4·3H2O", "space_group": "P-3", "property": "orbital make-up of the electronic states", "method": {"name": "r²SCAN+rVV10, with Löwdin's projections of the states", "program": "our DFT code", "known_error": "In our tests on 61 crystals, our DFT code and VASP agreed within 0.05 eV on a centre and 1 point on a share nine times in ten, but another choice of orbitals often changes a share by 10 to 60% of itself, and typically moves a centre by 0.1 eV, or by 0.3 for an early metal's d and 0.7 for a metal's p."}, "notes": ["Our DFT code projects the states on free atoms' orbitals, made orthogonal by Löwdin's method, and our own script averages over energy, so counts and shares are approximate.", "A shell's centre is the mean energy of the middle 80% of its filled states, over all its element's atoms, and its marks are the means around their 10% and 90% points. Its count includes its share of the bonds, so a formally empty shell has one too.", "What a shell has below the lowest energy that is counted, as in the 2s bands of N, O and F, is left out, so its count can be short.", "Energies are from the valence-band top, and states are counted down to −12 eV. A shell may have gaps between its marks, so its centre is a mean and needn't be a level. Weight in a distant band can pull a mark far out, and the centre too.", "The shares of the highest filled and the lowest empty state are means over any states that are degenerate with them. Those within 0.3 eV can differ, since a flatter band nearby can outweigh that state.", "The rest of the states lies in shells that aren't named, such as most elements' outer s, or in no orbital, as between the atoms. Most metals' empty p shells aren't projected on, so their neighbours' counts and shares take in part of that weight.", "The empty d shell of Ca is projected on for the shares, and not for the counts.", "The d shell of Ca is wide enough to take in part of the neighbours' states, so its weight in the filled states can be too high.", "These states are calculated without spin–orbit coupling, which would split Re 5d.", "The remaining notes are on the crystal's structure and ground state.", "The gap in r²SCAN+rVV10 is typically 20 to 30% too narrow, by our tests.", "With spin–orbit coupling a gap in r²SCAN+rVV10 is usually too narrow, so it needn't be nearer the real one than the gap without."], "caution": "The crystal's structure or ground state is in some doubt; see the notes after the results.", "structure": {"cell": {"a": 8.273, "c": 9.294}, "sites": [["Ca", "2d", "1/3", "2/3", 0.1157], ["Re", "6g", 0.0537, 0.2007, 0.3866], ["O", "6g", 0.1021, 0.4255, 0.2528], ["O", "6g", 0.1326, 0.7293, 0.9716], ["H", "6g", 0.0507, 0.4906, 0.3067], ["H", "6g", 0.136, 0.3262, 0.9621], ["H", "6g", 0.0626, 0.6769, 0.8805], ["S", "2c", 0, 0, 0.1831], ["S", "6g", 0.1025, 0.3763, 0.6043]], "relaxed_in": "r²SCAN+rVV10", "starting_structure": "a calculated one from the Materials Project"}, "values": {"filled_shells": {"Re 5d": {"electrons_per_atom": 5.4, "centre_eV": -2.91, "lower_mark_eV": -5.9, "upper_mark_eV": -0.5}, "O 2p": {"electrons_per_atom": 5.1, "centre_eV": -4.81, "lower_mark_eV": -8.4, "upper_mark_eV": -2.5}, "H 1s": {"electrons_per_atom": 0.3, "centre_eV": -7.87, "lower_mark_eV": -9.1, "upper_mark_eV": -5.1}, "S 3p": {"electrons_per_atom": 4.5, "centre_eV": -2.77, "lower_mark_eV": -5.5, "upper_mark_eV": -0.7}}, "shares_within_0.3_eV_of_the_valence_band_top_percent": {"Re 5d": 62, "S 3p": 30, "O 2p": 1, "H 1s": 1, "the rest": 6}, "shares_within_0.3_eV_of_the_conduction_band_bottom_percent": {"Re 5d": 98, "S 3p": 1, "the rest": 1}, "shares_of_the_highest_filled_state_percent": {"Re 5d": 63, "S 3p": 29, "O 2p": 1, "the rest": 6}, "shares_of_the_lowest_empty_state_percent": {"Re 5d": 99, "the rest": 1}}, "ground_state": {"method": "r²SCAN+rVV10", "program": "our DFT code", "energy_above_hull_meV_per_atom": 0, "magnetic_order": "none"}, "notes_on_the_results": {"notes": ["The remaining notes are on the crystal's structure and ground state.", "The crystal's relaxation moved far from the starting structure."]}, "run_times": {"this_property": ["Our DFT code, r²SCAN+rVV10 single point with density of states, 2 runs (46 atoms, 48 k-points, 384-point k-mesh for the density of states): 41 to 55 s each on 16 vCPUs (AMD EPYC).", "Of these, the runs added for the analysis of the shells (methods run: r²SCAN+rVV10) used 11 vCPU-minutes.", "Of these, the runs added for the analysis of the band edges (methods run: r²SCAN+rVV10) used 15 vCPU-minutes.", "A calculation may also rest on runs that weren't added for it."]}}